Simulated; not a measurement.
{"series": "Ions by the loss of SiMe3 from As(SiMe3)X2, in the gas", "what_changes": "the ligand X", "about": "These values are gathered from the members' own records, and the series may have further members that aren't given here. A pair of members is compared in the methods that have both. The methods disagree on it if two put it in opposite orders, each by more than any stated margin, and it's otherwise too close to tell if one is within that margin. Signs are counted likewise. A percentage is null where the mean size is within the margin. Agreement between methods doesn't show that they're right.", "quantities": [{"quantity": "the threshold at 0 K of dissociative attachment, with the electron on what is lost, in eV", "methods_and_checks": ["A threshold is the least energy that an electron has to bring for the parts at rest, with no barrier or resonance calculated, and a negative one means that the step gives out energy. Single points in PySCF, in a triple-zeta basis with diffuse functions (quadruple zeta for CCSD(T)), on ωB97X-D3(BJ) structures, with a shared spin–orbit shift and, unless the value is vertical, zero-point energy. A member may never have been made. Each ion has the lowest form that any start reached. Other isomers weren't searched for, and may lie lower. Thresholds of attachment aren't checked against measurements."], "members": [{"member": "e⁻ + AsH2(SiMe3) → AsH2 + SiMe3⁻ (X = H)", "ωB97M-V": 2.07, "PBE0-D3(BJ)": 2.19, "r²SCAN-D4": 2.12, "B2GP-PLYP-D3(BJ)": 2.17, "CCSD(T)": 2.01}, {"member": "e⁻ + AsMe2(SiMe3) → AsMe2 + SiMe3⁻ (X = Me)", "ωB97M-V": 1.95, "PBE0-D3(BJ)": 2.06, "r²SCAN-D4": 1.96, "B2GP-PLYP-D3(BJ)": 2.06, "CCSD(T)": 1.93}, {"member": "e⁻ + As(SiMe3)Cl2 → AsCl2 + SiMe3⁻ (X = Cl)", "ωB97M-V": 1.88, "PBE0-D3(BJ)": 1.98, "r²SCAN-D4": 1.88, "B2GP-PLYP-D3(BJ)": 2.0, "CCSD(T)": 1.84}], "agreement": {"margin": 0.05, "all methods": {"on_each_member's_sign": {"agree": 3, "disagree": 0}, "on_each_pair's_order": {"agree": 3, "disagree": 0}}, "PBE0-D3(BJ) against ωB97M-V": {"on_each_member's_sign": {"agree": 3, "disagree": 0}, "on_each_pair's_order": {"agree": 3, "disagree": 0}, "mean_difference": 0.11, "mean_absolute_difference_as_percent_of_the_mean_size": 5.6, "mean_absolute_difference_in_changes_between_members_as_percent_of_their_mean_size": 10.5}, "r²SCAN-D4 against ωB97M-V": {"on_each_member's_sign": {"agree": 3, "disagree": 0}, "on_each_pair's_order": {"agree": 3, "disagree": 0}, "mean_difference": 0.02, "mean_absolute_difference_as_percent_of_the_mean_size": 1.0, "mean_absolute_difference_in_changes_between_members_as_percent_of_their_mean_size": 26.3}, "B2GP-PLYP-D3(BJ) against ωB97M-V": {"on_each_member's_sign": {"agree": 3, "disagree": 0}, "on_each_pair's_order": {"agree": 3, "disagree": 0}, "mean_difference": 0.11, "mean_absolute_difference_as_percent_of_the_mean_size": 5.6, "mean_absolute_difference_in_changes_between_members_as_percent_of_their_mean_size": 10.5}, "CCSD(T) against ωB97M-V": {"on_each_member's_sign": {"agree": 3, "disagree": 0}, "on_each_pair's_order": {"agree": 3, "disagree": 0}, "mean_difference": -0.04, "mean_absolute_difference_as_percent_of_the_mean_size": 2.0, "mean_absolute_difference_in_changes_between_members_as_percent_of_their_mean_size": 21.1}}}, {"quantity": "the threshold at 0 K of dissociative ionisation, in eV", "methods_and_checks": ["A threshold is the least energy that an electron has to bring for the parts at rest, with no barrier or resonance calculated, and a negative one means that the step gives out energy. Single points in PySCF, in a triple-zeta basis with diffuse functions (quadruple zeta for CCSD(T)), on ωB97X-D3(BJ) structures, with a shared spin–orbit shift and, unless the value is vertical, zero-point energy. A member may never have been made. Each ion has the lowest form that any start reached. Other isomers weren't searched for, and may lie lower. The check that follows covers only the members that are marked as within it. On 16 measured thresholds of dissociative ionisation (of halomethanes, three hydrides and three carbonyls), ωB97M-V is off by a mean of 0.25 eV (2.1%), which passes the limit of 3% that was set beforehand, as do its trends."], "members": [{"member": "e⁻ + AsH2(SiMe3) → AsH2⁺ + SiMe3 + 2 e⁻ (X = H)", "ωB97M-V": 12.3, "PBE0-D3(BJ)": 12.4, "r²SCAN-D4": 12.47, "B2GP-PLYP-D3(BJ)": 12.29, "CCSD(T)": 12.27}, {"member": "e⁻ + AsMe2(SiMe3) → AsMe2⁺ + SiMe3 + 2 e⁻ (X = Me)", "ωB97M-V": 10.64, "PBE0-D3(BJ)": 10.63, "r²SCAN-D4": 10.6, "B2GP-PLYP-D3(BJ)": 10.66, "CCSD(T)": 10.71}, {"member": "e⁻ + As(SiMe3)Cl2 → AsCl2⁺ + SiMe3 + 2 e⁻ (X = Cl)", "ωB97M-V": 11.41, "PBE0-D3(BJ)": 11.36, "r²SCAN-D4": 11.22, "B2GP-PLYP-D3(BJ)": 11.38, "CCSD(T)": 11.37}], "agreement": {"margin": 0.05, "all methods": {"on_each_member's_sign": {"agree": 3, "disagree": 0}, "on_each_pair's_order": {"agree": 3, "disagree": 0}}, "PBE0-D3(BJ) against ωB97M-V": {"on_each_member's_sign": {"agree": 3, "disagree": 0}, "on_each_pair's_order": {"agree": 3, "disagree": 0}, "mean_difference": 0.0133, "mean_absolute_difference_as_percent_of_the_mean_size": 0.5, "mean_absolute_difference_in_changes_between_members_as_percent_of_their_mean_size": 9.0}, "r²SCAN-D4 against ωB97M-V": {"on_each_member's_sign": {"agree": 3, "disagree": 0}, "on_each_pair's_order": {"agree": 3, "disagree": 0}, "mean_difference": -0.02, "mean_absolute_difference_as_percent_of_the_mean_size": 1.2, "mean_absolute_difference_in_changes_between_members_as_percent_of_their_mean_size": 21.7}, "B2GP-PLYP-D3(BJ) against ωB97M-V": {"on_each_member's_sign": {"agree": 3, "disagree": 0}, "on_each_pair's_order": {"agree": 3, "disagree": 0}, "mean_difference": -0.00667, "mean_absolute_difference_as_percent_of_the_mean_size": 0.2, "mean_absolute_difference_in_changes_between_members_as_percent_of_their_mean_size": 3.0}, "CCSD(T) against ωB97M-V": {"on_each_member's_sign": {"agree": 3, "disagree": 0}, "on_each_pair's_order": {"agree": 3, "disagree": 0}, "mean_difference": 0.0, "mean_absolute_difference_as_percent_of_the_mean_size": 0.4, "mean_absolute_difference_in_changes_between_members_as_percent_of_their_mean_size": 6.6}}}, {"quantity": "the threshold at 0 K of dissociative attachment, with the electron on what remains, in eV", "methods_and_checks": ["A threshold is the least energy that an electron has to bring for the parts at rest, with no barrier or resonance calculated, and a negative one means that the step gives out energy. Single points in PySCF, in a triple-zeta basis with diffuse functions (quadruple zeta for CCSD(T)), on ωB97X-D3(BJ) structures, with a shared spin–orbit shift and, unless the value is vertical, zero-point energy. A member may never have been made. Each ion has the lowest form that any start reached. Other isomers weren't searched for, and may lie lower. Thresholds of attachment aren't checked against measurements."], "members": [{"member": "e⁻ + AsH2(SiMe3) → AsH2⁻ + SiMe3 (X = H)", "ωB97M-V": 1.8, "PBE0-D3(BJ)": 1.74, "r²SCAN-D4": 1.64, "B2GP-PLYP-D3(BJ)": 1.81, "CCSD(T)": 1.7}, {"member": "e⁻ + AsMe2(SiMe3) → AsMe2⁻ + SiMe3 (X = Me)", "ωB97M-V": 2.23, "PBE0-D3(BJ)": 2.2, "r²SCAN-D4": 2.08, "B2GP-PLYP-D3(BJ)": 2.23, "CCSD(T)": 2.14}, {"member": "e⁻ + As(SiMe3)Cl2 → AsCl2⁻ + SiMe3 (X = Cl)", "note": "The methods disagree on the spin of AsCl2⁻: the triplet is lower in r²SCAN-D4, by up to 0.04 eV. The relaxed AsCl2⁻ is taken as the singlet in every method.", "ωB97M-V": 1.04, "PBE0-D3(BJ)": 1.03, "r²SCAN-D4": 0.95, "B2GP-PLYP-D3(BJ)": 1.07, "CCSD(T)": 0.97}], "agreement": {"margin": 0.05, "all methods": {"on_each_member's_sign": {"agree": 3, "disagree": 0}, "on_each_pair's_order": {"agree": 3, "disagree": 0}}, "PBE0-D3(BJ) against ωB97M-V": {"on_each_member's_sign": {"agree": 3, "disagree": 0}, "on_each_pair's_order": {"agree": 3, "disagree": 0}, "mean_difference": -0.0333, "mean_absolute_difference_as_percent_of_the_mean_size": 2.0, "mean_absolute_difference_in_changes_between_members_as_percent_of_their_mean_size": 4.2}, "r²SCAN-D4 against ωB97M-V": {"on_each_member's_sign": {"agree": 3, "disagree": 0}, "on_each_pair's_order": {"agree": 3, "disagree": 0}, "mean_difference": -0.133, "mean_absolute_difference_as_percent_of_the_mean_size": 7.9, "mean_absolute_difference_in_changes_between_members_as_percent_of_their_mean_size": 5.9}, "B2GP-PLYP-D3(BJ) against ωB97M-V": {"on_each_member's_sign": {"agree": 3, "disagree": 0}, "on_each_pair's_order": {"agree": 3, "disagree": 0}, "mean_difference": 0.0133, "mean_absolute_difference_as_percent_of_the_mean_size": 0.8, "mean_absolute_difference_in_changes_between_members_as_percent_of_their_mean_size": 2.5}, "CCSD(T) against ωB97M-V": {"on_each_member's_sign": {"agree": 3, "disagree": 0}, "on_each_pair's_order": {"agree": 3, "disagree": 0}, "mean_difference": -0.0867, "mean_absolute_difference_as_percent_of_the_mean_size": 5.1, "mean_absolute_difference_in_changes_between_members_as_percent_of_their_mean_size": 2.5}}}]}